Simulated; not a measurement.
{"formula": "NbVCo2Sn2", "space_group": "Pm", "property": "Mössbauer parameters", "of": {"nucleus": "119Sn"}, "method": {"name": "r²SCAN", "program": "dft", "known_error": "In our tests its isomer shifts missed 27 measured ones by 0.12 mm/s on average, and its splittings were typically a quarter off, and too large for tin(II)."}, "notes": ["The parameters are for atoms at rest. Velocities are for the γ ray of 23.87 keV. The splitting has the sign of eQVzz, for the excited level's tabulated quadrupole moment Q of −132 mb (Stone, IAEA, INDC(NDS)-0833, 2021). A site's number counts its element's sites in the structure's order.", "The isomer shift is against CaSnO₃ or SnO₂, from the density at the nucleus by a straight line that is fitted to the measured shifts of 27 sites. How well it ranks similar crystals hasn't been tested.", "Spin–orbit coupling is left out, which can move the gradients at and beside Sn. In our tests it moved some heavy elements' by next to nothing, and Bi's in Bi₂Se₃ by over half.", "Where the asymmetry is near 1, the signs and Vzz's axis say little.", "The remaining notes are on the crystal's structure and ground state.", "r²SCAN puts the magnetic metals Cr, Fe and Co too low in energy beside many of their compounds, so one that has been made can seem unstable, most of all where that element is among its competing phases.", "In an intermetallic compound, boride, carbide or silicide of a transition metal, the gap in r²SCAN can be too wide as well as too narrow."], "values": {"sites": {"Sn1": {"isomer_shift_mm_per_s": 1.47, "quadrupole_splitting_mm_per_s": 0.3, "Vzz_1e21_V_per_m2": -3.59, "asymmetry": 0.14, "Vzz_axis": "at 55° to its shortest bond (to Co)"}, "Sn2": {"isomer_shift_mm_per_s": 1.47, "quadrupole_splitting_mm_per_s": -0.25, "Vzz_1e21_V_per_m2": 2.66, "asymmetry": 0.94, "Vzz_axis": "towards a neighbouring Co"}, "Sn3": {"isomer_shift_mm_per_s": 1.48, "quadrupole_splitting_mm_per_s": 0.17, "Vzz_1e21_V_per_m2": -1.8, "asymmetry": 0.86, "Vzz_axis": "at 56° to its shortest bond (to Co)"}, "Sn4": {"isomer_shift_mm_per_s": 1.46, "quadrupole_splitting_mm_per_s": 0.19, "Vzz_1e21_V_per_m2": -2.25, "asymmetry": 0.2, "Vzz_axis": "towards a neighbouring Co"}, "Sn5": {"isomer_shift_mm_per_s": 1.46, "quadrupole_splitting_mm_per_s": 0.24, "Vzz_1e21_V_per_m2": -2.62, "asymmetry": 0.72, "Vzz_axis": "along b"}, "Sn6": {"isomer_shift_mm_per_s": 1.47, "quadrupole_splitting_mm_per_s": -0.23, "Vzz_1e21_V_per_m2": 2.75, "asymmetry": 0.14, "Vzz_axis": "at 82° to its shortest bond (to Co)"}, "Sn7": {"isomer_shift_mm_per_s": 1.46, "quadrupole_splitting_mm_per_s": -0.27, "Vzz_1e21_V_per_m2": 3.25, "asymmetry": 0.32, "Vzz_axis": "at 53° to its shortest bond (to Co)"}, "Sn8": {"isomer_shift_mm_per_s": 1.47, "quadrupole_splitting_mm_per_s": 0.18, "Vzz_1e21_V_per_m2": -2.1, "asymmetry": 0.36, "Vzz_axis": "towards a neighbouring Co"}}, "mean_isomer_shift_mm_per_s": 1.47}, "structure": {"cell": {"a": 8.271, "b": 4.14, "c": 12.409, "beta": 109.46}, "sites": [["Nb", "1a", 0, 0, 0], ["Nb", "1a", 0.2497, 0, 0.4989], ["Nb", "1a", 0.5015, 0, 0.0016], ["Nb", "1b", 0.1246, 0.5, 0.7487], ["V", "1a", 0.7507, 0, 0.5007], ["V", "1b", 0.376, 0.5, 0.2518], ["V", "1b", 0.6264, 0.5, 0.7509], ["V", "1b", 0.8758, 0.5, 0.2502], ["Co", "1a", 0.0577, 0, 0.6221], ["Co", "1a", 0.3161, 0, 0.1291], ["Co", "1a", 0.5656, 0, 0.6245], ["Co", "1a", 0.814, 0, 0.1296], ["Co", "1b", 0.1879, 0.5, 0.3724], ["Co", "1b", 0.441, 0.5, 0.8738], ["Co", "1b", 0.686, 0.5, 0.375], ["Co", "1b", 0.9334, 0.5, 0.8737], ["Sn", "1a", 0.1256, 0, 0.25], ["Sn", "1a", 0.3802, 0, 0.7489], ["Sn", "1a", 0.6275, 0, 0.2549], ["Sn", "1a", 0.8694, 0, 0.7475], ["Sn", "1b", 0.252, 0.5, 0.0032], ["Sn", "1b", 0.5055, 0.5, 0.5006], ["Sn", "1b", 0.7515, 0.5, 0.0026], ["Sn", "1b", 0.9931, 0.5, 0.4954]], "relaxed_in": "r²SCAN", "starting_structure": "a calculated one from the Open Quantum Materials Database"}, "ground_state": {"method": "r²SCAN", "program": "dft", "energy_above_hull_meV_per_atom": 17, "magnetic_order": "none"}, "notes_on_the_results": {"notes": ["By Löwdin's projections, Sn1's valence shell holds 1.37 s and 3.18 p electrons, of which the p orbital along the axis of Vzz holds 1.05 electrons, and the two across it 1.06 each on average; Sn6's valence shell holds 1.37 s and 3.16 p electrons, of which the p orbital along the axis of Vzz holds 1.05 electrons, and the two across it 1.06 each on average; Sn7's valence shell holds 1.32 s and 3.13 p electrons, of which the p orbital along the axis of Vzz holds 1.05 electrons, and the two across it 1.04 each on average. These counts move charge from anions to cations, so they compare only between sites with like neighbours, and to about 0.03 electron. In our tests an imbalance of under 0.2 electron followed the gradient poorly. In a few test crystals an s electron was worth about +3.6 mm/s of shift, and a p electron −0.4."]}, "run_times": {"this_property": ["r²SCAN single point with electric field gradients (24 atoms, 120 k-points): 2.3 min on 16 vCPUs (Intel Xeon).", "r²SCAN single point (24 atoms, 120 k-points): 41 s on 16 vCPUs (AMD EPYC).", "Together these used 48 vCPU-minutes."]}}